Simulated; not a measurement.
{"reaction": "ZnMeCl → ZnCl + Me", "what": "Loss of Me from chloro(methyl)zinc as a radical, in the gas", "ligands": {"Me": "methyl"}, "about": "Each species is calculated as one uncharged molecule in vacuum, in its lowest form found, whatever its form in a real solid, liquid or vapour. Molecules are chosen to fill series, and some have never been made.", "series": ["Loss of Me from MMeCl as a radical, in the gas", "Loss of X from ZnClX as a radical, in the gas", "Loss of Me from ZnMeZ as a radical, in the gas"], "method": {"program": "The DFT code, in Gaussian basis sets, with all electrons and scalar relativity (X2C).", "structures": "Shapes, conformers and spins were searched with the learned potential OrbMol-v2. The lowest few of each spin were then relaxed in PBE0-D3(BJ), which also gave the harmonic vibrations. That used x2c-TZVPPall on C and H, and the energies' basis on other atoms.", "energies": "Single points on those structures, each with a search for lower electronic states, in x2c-TZVPPall (quadruple zeta from K on) with added diffuse functions, and with no counterpoise correction. Open shells are unrestricted, and so is a singlet where that lowers it. Each species has the spin that is lowest in ωB97M-V, which is the main method. ωB97M(2) is a double hybrid.", "CCSD(T)": "On restricted Hartree–Fock orbitals, in x2c-TZVPPall, plus MP2's change on going to x2c-QZVPPall with added diffuse functions. Hf to Hg instead have cc-pwCVTZ-PP and cc-pwCVQZ-PP, with core potentials. The valence is correlated, with any shells just under it, and the rest is frozen. It isn't extrapolated to a complete basis.", "thermal_terms": "An ideal gas at 1 bar, of rigid rotors with PBE0-D3(BJ)'s unscaled harmonic vibrations. The entropy of modes under about 100 cm⁻¹ is damped by Grimme's formula. Only one conformer counts, so entropies and free energies of floppy molecules are rough. All the methods share these terms, and the spin–orbit shift.", "charges_and_bond_orders": "Intrinsic charges and spin populations come from the DFT code's own form of intrinsic atomic orbitals, and bond orders are Wiberg–Mayer indices in similar orbitals.", "spin_orbit_coupling": "Only degenerate radicals' first-order lowering is counted, from their PBE0 orbitals, or for a free atom from the DFT code's built-in PBE atom."}, "check_against_measurements": "Bonds like this one missed the check: ωB97M-V puts the first bonds of ZnEt2, CdMe2 and HgMe2 15 to 26% over their measured values, and CCSD(T) is high too. On 36 measured main-group bond enthalpies (nearly all to H, halogens or alkyls, and none of them to Ga or In), ωB97M-V is off by a mean of 10 kJ/mol (3.1%), and passes the marks that were set beforehand.", "check_of_the_search": "Of 139 random reactions that were searched again, with 2.5 times the effort and other random starts, 0 of 263 species and 2 of 32 saddles came out over 4 kJ/mol lower. The largest fall in a barrier was 41 kJ/mol (13%). The reaction enthalpies moved by a mean of 0.1 kJ/mol (0.04%). That leaves out 1 whose repeat hadn't ended.", "products_less_reactants": {"enthalpy_at_298_K_kJ_per_mol": {"ωB97M-V": 317.0, "PBE0-D3(BJ)": 304.1, "r²SCAN-D4": 295.5, "ωB97M(2)": 319.8, "CCSD(T)": 327.0}, "agreement": "The 5 values agree on its sign. They span 31 kJ/mol, or 10% of ωB97M-V's.", "its_parts_kJ_per_mol": {"ωB97M-V electronic energy": 328.5, "spin–orbit shift": 0.0, "PBE0-D3(BJ) zero-point energy": -16.2, "heating to 298 K": 4.7}, "PBE0-D3(BJ)_entropy_at_298_K_J_per_mol_K": 150, "ωB97M-V_Gibbs_energy_at_1_bar_kJ_per_mol": {"298 K": 272, "500 K": 241, "700 K": 210}, "D3(BJ)_dispersion's_part_of_PBE0's_value_kJ_per_mol": 3.6}, "the_broken_bond_in_PBE0-D3(BJ)": {"ligand": "Me", "distances_Å": {"Zn–C": 1.91}, "bond_order": 0.66, "relaxed_force_constant_N_per_m": 242, "ligand's_intrinsic_charge_e": -0.51, "ligand's_Bader_charge_e": -0.32, "electronic_energy_to_part_the_unrelaxed_fragments_kJ_per_mol": 350, "their_relaxation_afterwards_kJ_per_mol": {"the rest": -2, "the ligand": -33}}, "ceilings_on_the_rate": {"method": "A rough ceiling, as no path was searched: the equilibrium constant, times the rate at which the two products would rejoin if every collision of hard spheres 5 Å across did so, and at most kT/h. A barrier to rejoining, a change of spin or the need to line up makes the real rate lower, perhaps by powers of ten. It's the forward rate alone, in the high-pressure limit, so a small molecule at a reactor's pressure can be far slower, and a surface far faster. The rates aren't checked against measurements, and an error of 10 kJ/mol changes one 8-fold at 300 °C. The methods share their entropies, whose error can be tenfold too, and isn't in the spread.", "200 °C": {"log10_of_the_rate_per_s": {"ωB97M-V": -17.1, "PBE0-D3(BJ)": -15.7, "r²SCAN-D4": -14.7, "ωB97M(2)": -17.4, "CCSD(T)": -18.2}, "spread_across_methods_in_powers_of_ten": 3.5, "in_ωB97M-V": {"set_by": "the products' parting", "ΔH_kJ_per_mol": 317, "log10_of_the_prefactor_of_exp(−ΔH/RT)_per_s": 18.0}}, "300 °C": {"log10_of_the_rate_per_s": {"ωB97M-V": -11.0, "PBE0-D3(BJ)": -9.8, "r²SCAN-D4": -9.0, "ωB97M(2)": -11.2, "CCSD(T)": -11.9}, "spread_across_methods_in_powers_of_ten": 2.9, "in_ωB97M-V": {"set_by": "the products' parting", "ΔH_kJ_per_mol": 317, "log10_of_the_prefactor_of_exp(−ΔH/RT)_per_s": 17.9}}, "400 °C": {"log10_of_the_rate_per_s": {"ωB97M-V": -6.7, "PBE0-D3(BJ)": -5.7, "r²SCAN-D4": -5.0, "ωB97M(2)": -6.9, "CCSD(T)": -7.5}, "spread_across_methods_in_powers_of_ten": 2.4, "in_ωB97M-V": {"set_by": "the products' parting", "ΔH_kJ_per_mol": 317, "log10_of_the_prefactor_of_exp(−ΔH/RT)_per_s": 17.9}}}, "species": [{"species": "ZnMeCl", "name": "chloro(methyl)zinc", "formula": "CH3ClZn", "spin": "singlet", "starts_relaxed": {"by the learned potential": 24, "by DFT, until clearly higher": 3}, "in_PBE0-D3(BJ)": {"bonds_to_the_centre": [{"ligand": "Me", "count": 1, "distances_Å": {"Zn–C": 1.91}, "bond_order": 0.66, "relaxed_force_constant_N_per_m": 242, "ligand's_intrinsic_charge_e": -0.51}, {"ligand": "Cl", "count": 1, "distances_Å": {"Zn–Cl": 2.09}, "bond_order": 0.42, "relaxed_force_constant_N_per_m": 245, "ligand's_intrinsic_charge_e": -0.72}], "angles_degrees": {"C–Zn–Cl": [180]}, "centre's_charge_e": {"intrinsic": 1.23, "Bader": 0.93}, "dipole_moment_D": 2.52, "highest_filled_level_eV": -8.65, "orbital_gap_eV": 7.9, "zero_point_energy_kJ_per_mol": 96.6, "entropy_at_298_K_J_per_mol_K": 289, "strongest_harmonic_infrared_bands_[cm⁻¹,km/mol]": [[123, 10], [399, 29], [607, 31], [718, 60], [3148, 9]], "atoms_Å": "Zn 0.000 0.000 0.000; C -0.455 1.042 -1.534; H -1.507 1.327 -1.501; H -0.279 0.470 -2.446; H 0.150 1.949 -1.572; Cl 0.498 -1.141 1.679"}}, {"species": "ZnCl", "name": "zinc monochloride", "formula": "ClZn", "spin": "doublet", "⟨S²⟩_in_ωB97M-V": 0.753, "starts_relaxed": {"by the learned potential": 8, "by DFT, until clearly higher": 1}, "in_PBE0-D3(BJ)": {"bonds_to_the_centre": [{"ligand": "Cl", "count": 1, "distances_Å": {"Zn–Cl": 2.141}, "bond_order": 0.5, "relaxed_force_constant_N_per_m": 191, "ligand's_intrinsic_charge_e": -0.76}], "centre's_charge_e": {"intrinsic": 0.76, "Bader": 0.58}, "centre's_intrinsic_spin_population": 0.76, "dipole_moment_D": 2.68, "highest_filled_level_eV": -6.67, "orbital_gap_eV": 3.07, "zero_point_energy_kJ_per_mol": 2.2, "entropy_at_298_K_J_per_mol_K": 244, "strongest_harmonic_infrared_bands_[cm⁻¹,km/mol]": [[376, 42]], "atoms_Å": "Zn 0.000 0.000 0.000; Cl 0.016 0.738 2.009"}}, {"species": "Me", "name": "methyl radical", "formula": "CH3", "smiles": "[CH3]", "spin": "doublet", "⟨S²⟩_in_ωB97M-V": 0.753}], "run_times": ["search over shapes, conformers and spins, with the learned potential OrbMol-v2, 3 runs (2 to 6 atoms): 14 to 21 s each on 4 vCPUs (AMD EPYC).", "PBE0-D3(BJ) relaxations and vibrations, in the DFT code, 3 runs (2 to 6 atoms): 14 to 101 s each on 4 vCPUs (AMD EPYC, Intel Xeon).", "single points in four functionals, with PBE0's charges and bond orders, in the DFT code, 3 runs (2 to 6 atoms): 10 to 45 s each on 4 vCPUs (AMD EPYC).", "CCSD(T) in a triple-zeta basis, and MP2 in a quadruple-zeta one, in the DFT code (6 atoms): 20 s on 8 vCPUs (AMD EPYC).", "CCSD(T) in a triple-zeta basis, and MP2 in a quadruple-zeta one, in the DFT code, 2 runs (2 to 4 atoms): 4 to 9 s each on 4 vCPUs (AMD EPYC).", "PBE0-D3(BJ) single points of the two unrelaxed fragments, in the DFT code (2 atoms): 6 s on 4 vCPUs (AMD EPYC)."]}